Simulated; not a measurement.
{"formula": "ZrV2O7", "space_group": "Pa-3", "property": "pair of antisites", "of": {"defect": "V and Zr on each other's sites", "charge": 0}, "method": {"name": "r²SCAN supercell, relaxed in a fixed cell", "program": "dft", "known_error": "It wasn't checked against measurement; in seven tests a larger cell changed it by up to 0.34 eV, and may change it by more where the two atoms aren't neighbours or leave their sites."}, "notes": ["Two nearby atoms of unlike elements, from among V and Zr, were exchanged in a supercell of 80 atoms that repeats every 12.6 Å, and all atoms were relaxed in the fixed cell.", "Only the neutral defect was calculated, though in a crystal with a gap a charged one may cost less.", "The remaining notes are on the crystal's structure and ground state.", "In our tests on thirteen oxides of pentavalent V, the gap in r²SCAN was from 13% narrower than the measured one to 30% wider, and more often wider."], "caution": "Some of these results are doubtful; see the notes after them.", "values": {"energy_to_exchange_two_nearby_atoms_eV": 2.63}, "structure": {"cell": {"a": 8.914}, "sites": [["Zr", "4a", 0, 0, 0], ["V", "8c", 0.3858, 0.3858, 0.3858], ["O", "4b", 0.5, 0.5, 0.5], ["O", "24d", 0.0636, 0.7051, 0.4082]], "relaxed_in": "r²SCAN", "starting_structure": "a calculated one from the Materials Project"}, "ground_state": {"method": "r²SCAN", "program": "dft", "energy_above_hull_meV_per_atom": 0, "magnetic_order": "none"}, "notes_on_the_results": {"notes": ["The pair is V–Zr (3.73 Å), whose exchange takes 2.63 eV.", "The mean distance to the atoms that were nearest to each site goes from 1.70 to 1.95 Å with Zr on V's site (4 O) and from 2.08 to 1.88 Å with V on Zr's site (6 O, which end at 1.71 to 2.04 Å). The only distance that shortens by 0.4 Å or more, to under 3.6 Å, is O–O, from 4.16 to 3.59 Å.", "The crystal's gap in r²SCAN is 2.98 eV, and the swap leaves 2.0 empty states in it, about 2.2 eV above the valence band, and 4.0 empty states in it, about 2.6 eV above the valence band.", "A learned potential (PET-OMat) finds the crystal itself ready to distort, which may be its own error, so DFT started from the undistorted crystal. Other minima weren't looked for, and one may be lower."]}, "run_times": {"this_property": ["The learned potential PET-OMat, relaxations of a supercell with an antisite pair (80 atoms, 1 defect position): 2.3 min on 16 vCPUs (AMD EPYC).", "r²SCAN relaxation in a fixed cell, 2 runs (80 atoms, 2×2×2 k-mesh): 88 s (15 steps) and 88 s (9 steps) on 16 vCPUs (AMD EPYC).", "r²SCAN single point, 4 runs (80 atoms): from 47 s (2×2×2 k-mesh, spin-polarised) to 61 s (16 k-points) on 16 vCPUs (AMD EPYC), summing to 3.5 min.", "r²SCAN single point, 2 runs (40 atoms): 19 s (16 k-points) and 23 s (32 k-points) on 4 vCPUs (AMD EPYC).", "Together these used 2.4 vCPU-hours.", "Its runs, timed or not, include those on the perfect crystal."]}}